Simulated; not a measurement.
{"formula": "SrPd2Ga3", "space_group": "Cmcm", "property": "relaxed structure and formation energy", "method": {"name": "r²SCAN", "program": "dft", "known_error": "On alloys and other crystals with few anions or none in our tests, it missed measured formation enthalpies by 0.05 eV per atom and volumes by 1.5% on average. Its competing phases and elements may have used any of our builds. Put on one zero, their energies agreed within 0.13 meV per atom in nine of ten, but about one magnetic run in fifty ended in another state."}, "notes": ["A learned potential took the relaxation's first steps, and DFT finished it. No distortion of lower symmetry was looked for, except any that an order of spins or orbitals brings, so the crystal may be unstable against one.", "The hull is built from a list of measured and predicted phases of these elements, in the same method. Most of those were relaxed by a learned potential and then loosely by DFT, which in a few left the potential's cell as it was.", "In our tests the cohesive energies of 22 transition metals missed by 0.4 eV per atom on average, and a compound carries its elements' errors in proportion.", "The states at the Fermi level are averaged over about 0.1 eV.", "A label such as Ga1 counts that element's sites, in the structure's order.", "The formation energy is relative to fcc Sr (ferromagnetic in r²SCAN, unlike the real metal; the moments lower that metal by about 8 meV per Sr atom), fcc Pd (ferromagnetic in r²SCAN, unlike the real metal; the moments lower that metal by about 10 meV per Pd atom) and α-Ga.", "Our list of phases has no other structure of this formula, so none was compared."], "values": {"formation_energy_eV_per_atom": -0.682, "energy_above_hull_meV_per_atom": 28, "cohesive_energy_eV_per_atom": 3.77, "band_gap_eV": 0.0, "states_at_fermi_level_per_eV_per_atom": 0.43, "unenhanced_sommerfeld_coefficient_mJ_per_K2_per_mol_of_atoms": 1.02, "density_g_per_cm3": 7.35, "volume_Å3_per_atom": 19.2, "magnetic_order": "none", "dimensions_of_bonding": 3, "is_polar": false, "nearest_neighbours_Å": {"Pd–Ga": 2.51, "Ga–Ga": 2.56, "Sr–Ga": 3.25}, "neighbours": {"Sr": "11 Ga at 3.25 to 3.62 Å, 8 Pd (4 at 3.55 and 4 at 3.73 Å) and 2 Sr at 3.84 Å", "Pd": "6 Ga (2 at 2.51, 2 at 2.61 and 2 at 2.67 Å), 2 Pd at 2.78 Å and 2 Sr at 3.55 Å", "Ga1": "4 Ga (2 at 2.56 and 2 at 2.97 Å), 4 Pd at 2.61 Å and 3 Sr (1 at 3.25 and 2 at 3.54 Å)", "Ga2": "4 Pd (2 at 2.51 and 2 at 2.67 Å), 3 Ga (1 at 2.56 and 2 at 3.14 Å) and 4 Sr (3 at 3.38 and 1 at 3.62 Å)"}, "lowest_mixture_of_other_formulas": [{"formula": "SrPdGa3", "space_group": "Cmcm", "share_of_atoms": 0.556, "formation_energy_eV_per_atom": -0.659, "structure_is_from": "the Materials Project"}, {"formula": "SrPd3Ga2", "space_group": "P6/mmm", "share_of_atoms": 0.333, "formation_energy_eV_per_atom": -0.812, "structure_is_from": "OQMD"}, {"formula": "PdGa", "space_group": "P2_13", "share_of_atoms": 0.111, "formation_energy_eV_per_atom": -0.656, "structure_is_from": "the Materials Project"}], "energy_above_that_mixture_meV_per_atom": 28}, "structure": {"cell": {"a": 10.253, "b": 8.09, "c": 5.556}, "sites": [["Sr", "4c", 0, 0.1638, 0.25], ["Pd", "8e", 0.291, 0, 0], ["Ga", "4c", 0, 0.5655, 0.25], ["Ga", "8g", 0.1829, 0.7804, 0.25]], "relaxed_in": "r²SCAN", "before_relaxation": {"source": "a calculated one from the Alexandria database", "space_group": "Cmcm", "cell": {"a": 10.291, "b": 8.203, "c": 5.608}, "sites": [["Sr", "4c", 0, 0.1642, 0.25], ["Pd", "8e", 0.2895, 0, 0], ["Ga", "4c", 0, 0.5627, 0.25], ["Ga", "8g", 0.1796, 0.7818, 0.25]]}}, "notes_on_the_results": {"notes": ["The relaxed crystal is itself among the listed phases, one from Alexandria.", "No lower state came from starting with parallel or opposed spins."]}, "run_times": {"relaxation_and_ground_state": ["The learned potential PET-MAD, first guess at the structure, which DFT may not use (12 atoms): 16 s on 4 vCPUs (AMD EPYC).", "r²SCAN single point, 9 runs (12 atoms): from 15 s (160 k-points, light settings) to 53 s (160 k-points, spin-polarised, light settings) on 4 vCPUs (AMD EPYC), summing to 4.9 min.", "r²SCAN single point, 3 runs (spin-polarised, light settings): from 12 s (12 atoms, 160 k-points) to 20 s (24 atoms, 96 k-points) on 16 vCPUs (AMD EPYC), summing to 47 s.", "r²SCAN relaxation (12 atoms, 180 k-points, 5 steps): 12 s on 16 vCPUs (AMD EPYC).", "r²SCAN single point with band energies (12 atoms, 192 k-points, bands at 171 k-points): 19 s on 16 vCPUs (AMD EPYC).", "Together these used 41 vCPU-minutes."]}}